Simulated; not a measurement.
{"formula": "MgGeO3", "space_group": "Cmcm", "property": "point defect", "of": {"defect": "interstitial Mg"}, "method": {"name": "HSE06 supercell at one k-point, with the atoms held where r²SCAN left them after a search in PBEsol, and corrected for its size", "program": "VASP 6.6.1, with our DFT code for the band gap and the permittivities, and pydefect 0.10.1 for the correction", "known_error": "This sort of defect wasn't checked systematically, but donors' levels deeper than 0.1 eV were 0.3 eV from measured ones on average, and anion vacancies' 0.5 eV."}, "notes": ["Charges from +2 to 0 were calculated, in a supercell of 120 atoms whose images lie 10.9 Å apart. There, at one mean-value k-point, away from Γ, VASP relaxed seven defect structures with PBEsol, and then, with r²SCAN, the best at each charge that the defect held. A relaxation stops, often at its first step in the second functional, once it is predicted to gain under 4 meV more in the first or 8 meV in the second, and that gain is counted. One that runs out of steps may have up to 50 meV left. The size correction (after Kumagai and Oba) uses a static permittivity of 11 to 36 by axis.", "Only its likeliest places were calculated, so a lower one may have been missed. Only the nearest neighbours are listed, so longer bonds may be left out.", "The remaining notes are on the crystal's structure and ground state.", "The gap in r²SCAN is typically 20 to 30% too narrow, by our tests."], "caution": "Some of these results are doubtful; see the notes after them.", "structure": {"cell": {"a": 2.809, "b": 9.342, "c": 6.931}, "sites": [["Mg", "4c", 0, 0.26, 0.25], ["Ge", "4a", 0, 0, 0], ["O", "4c", 0, 0.9169, 0.25], ["O", "8f", 0, 0.3691, 0.5599]], "relaxed_in": "r²SCAN", "starting_structure": "a calculated one from the Materials Project"}, "values": {"host_band_gap_eV": 4.73, "stable_charges": [2, 0], "further_charges_may_be_stable": true, "transition_levels": [{"charges": "+2/0", "above_valence_band_eV": 3.8, "below_conduction_band_eV": 0.93}]}, "ground_state": {"method": "r²SCAN", "program": "our DFT code", "energy_above_hull_meV_per_atom": 140, "magnetic_order": "none"}, "notes_on_the_results": {"notes": ["VASP then ran HSE06 on three of the defect's structures and on the perfect cell, with the atoms held. Those are the states that were stable in r²SCAN or might become so, and the hybrid hasn't tested any other charge. The valence-band top is the perfect cell's highest level, moved by r²SCAN's step from its k-point to the true top, and the gap of 4.7 eV is HSE06's by our DFT code.", "As the Fermi level rises through the gap, the defect's charge goes from +2 to 0. (+2/0) lies 3.80 eV above the valence-band top and 0.93 eV below the conduction-band bottom. It takes more than one electron at once (negative U), and there the charge +1 lies 0.23 eV higher. No negative state was found to be stable in the gap.", "Counting from the valence-band top, the study from r²SCAN's energies, in the same gap, has (+2/+1) at 3.41 eV; (+1/0) unsettled at 4.26 eV. That study's energy at a charge of +1 isn't plain r²SCAN's, whose self-interaction tends to spread a carrier. The trapped electron's energy is taken from its orbital, as calculated in the same structure without that carrier. Not all of that study's levels are settled.", "At a charge of +2, it has 5 O at 1.78 to 2.13 Å, and one Mg atom has moved 1.1 Å away from it. At a charge of 0, it has 4 O at 1.87 to 1.90 Å and 1 Ge at 2.25 Å.", "With self-interaction taken out, the study in r²SCAN traps an electron 1.32 eV from the conduction-band bottom, at a charge of +1. Methods can differ by half an eV or more on such a carrier, even on one structure.", "No run was made at a negative charge, since the search stops where PBEsol shows no level of the defect's own for more electrons, so such a state isn't ruled out.", "HSE06 often makes so wide a gap too narrow, by a few tenths of an eV or, in the widest, by over 2 eV, so levels may lie further from one edge or both than is given, and one just inside the true gap may be missed.", "The remaining notes are on the crystal's structure and ground state.", "The crystal lies 140 meV per atom above another structure of this formula, a measured one (COD 9000963) in space group C2/c."]}, "run_times": {"this_property": ["Our DFT code, r²SCAN single point (10 atoms, 120 k-points): 8 s on 4 vCPUs (AMD EPYC).", "Our DFT code, HSE06 single point with band energies (10 atoms, 81 k-points, bands at 4 k-points): 24 s on 16 vCPUs (AMD EPYC).", "Our DFT code, r²SCAN single point with band energies (10 atoms, 300 k-points, bands at 4 k-points): 18 s on 4 vCPUs (AMD EPYC).", "Our DFT code, r²SCAN DFPT Γ-point phonons, permittivity and Born charges with their ground state (10 atoms, 120 k-points, further k-points of its own for the field's response): 12 s on 16 vCPUs (AMD EPYC).", "pydefect, finite-size charge corrections, 13 runs: 2 to 6 s each on 4 vCPUs (AMD EPYC), summing to 38 s.", "Its runs, timed or not, include those on the perfect crystal, and the semilocal search for the defect's structures."]}}